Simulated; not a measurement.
{"formula": "CoCrS2", "space_group": "P-4m2", "property": "electric field gradients and quadrupole couplings", "method": {"name": "r²SCAN+rVV10", "program": "dft", "known_error": "In our tests on 74 crystals, none a known magnet or with a U, 83 quadrupole couplings lay typically 10% from the measured ones, but small ones can be far off, and in four salts with nearly degenerate d orbitals Fe's Mössbauer splittings were mostly 1.6 to 3 times too large."}, "notes": ["The gradients are for atoms at rest. Vzz is the tensor's principal value of largest size. A coupling is the size of eQVzz/h, for the isotope's tabulated quadrupole moment Q (Stone, IAEA, INDC(NDS)-0833, 2021).", "The gradients are those of the magnetic state, whose order, uneven filling of the orbitals or slight distortion can give a site a gradient or an asymmetry that the structure's symmetry forbids. Where it makes a site's atoms differ, the largest is given. An NQR line leaves out the hyperfine field of that order, which would split it.", "The remaining notes are on the crystal's structure and ground state.", "Without a U, r²SCAN+rVV10 can turn an insulating sulfide or selenide with moments into a metal, as r²SCAN did GaV₄S₈ in our tests, though most such metals had no gap in HSE06 either.", "r²SCAN+rVV10 can give a metal moments that are too large, or that the real one lacks, and can choose the wrong order.", "r²SCAN puts the magnetic metals Cr, Fe and Co too low in energy beside many of their compounds, so this crystal's energy above the hull may be too high."], "caution": "Some of these results are doubtful; see the notes after them.", "structure": {"cell": {"a": 3.764, "c": 5.053}, "sites": [["Co", "1a", 0, 0, 0], ["Cr", "1b", 0.5, 0.5, 0], ["S", "2g", 0, 0.5, 0.2491]], "relaxed_in": "r²SCAN+rVV10", "starting_structure": "a calculated one from the Alexandria database"}, "values": {"sites": {"Co": {"Vzz_1e21_V_per_m2": -2.59, "asymmetry": 0.0, "Vzz_axis": "along c", "isotope": "59Co", "quadrupole_coupling_size_MHz": 26.3, "highest_NQR_line_MHz": 5.63}, "Cr": {"Vzz_1e21_V_per_m2": 3.06, "asymmetry": 0.0, "isotope": "53Cr", "quadrupole_coupling_size_MHz": 11.1, "highest_NQR_line_MHz": 5.55}, "S": {"Vzz_1e21_V_per_m2": 3.63, "asymmetry": 0.93, "isotope": "33S", "quadrupole_coupling_size_MHz": 6.09, "highest_NQR_line_MHz": 3.45}}}, "ground_state": {"method": "r²SCAN+rVV10", "program": "dft", "energy_above_hull_meV_per_atom": 213, "magnetic_order": "antiferromagnetic", "kind_of_order_is_decided_in_this_method": false}, "notes_on_the_results": {"notes": ["By Löwdin's projections, Co's d orbitals hold 7.81 electrons, and dxy + dx²−y² − (dxz + dyz)/2 − dz² is −0.22, with z along the axis of Vzz. These counts move charge from anions to cations, so they compare only between sites with like neighbours, and to about 0.03 electron. A positive imbalance makes Vzz more positive, but uneven p orbitals, which aren't counted, often outweigh it.", "At Cr and S, a coarser mesh of k-points may change the gradient by up to a quarter, or by 0.04 × 10²¹ V/m² where it is small.", "Where the asymmetry is near 1, Vzz's sign and axis say little.", "The remaining notes are on the crystal's structure and ground state.", "The magnetic order is undecided, since the lowest states are too close to rank with confidence."]}, "run_times": {"this_property": ["r²SCAN+rVV10 single point with electric field gradients, 2 runs (8 atoms, spin-polarised): 33 s (1,296 k-points) and 42 s (2,704 k-points) on 16 vCPUs (AMD EPYC).", "r²SCAN+rVV10 single point (8 atoms, 1,568 k-points, spin-polarised): 28 s on 16 vCPUs (AMD EPYC).", "Together these used 27 vCPU-minutes."]}}